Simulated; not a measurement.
{"formula": "Cs2CaPuI6", "space_group": "Fm-3m", "property": "band gap", "method": {"name": "HSE06, without phonons or spin–orbit coupling", "program": "dft", "known_error": "We have no test on such magnets, and in our tests on four magnetic dioxides of actinides HSE06 missed the measured gap by 0.3 eV on average."}, "notes": ["Spin–orbit coupling, which is left out, splits the 5f bands of plutonium, and may change this gap markedly.", "HSE06 with spin–orbit coupling isn't set up here for magnets.", "The remaining notes are on the crystal's structure and ground state.", "A partly filled 5f shell has several states in r²SCAN, and a calculation can end in one that is up to 0.1 eV per atom above the lowest, with another gap and another ranking of the magnetic orders. In our tests, r²SCAN put plutonium's dihalides, Pu₂Cl₅ and Pu₂Br₅ 50 to 150 meV per atom below mixtures of the metal and the trihalide. That is doubtful, since a study of the phase diagram of Pu and PuCl₃ found no lower chloride (Los Alamos report LADC-5728).", "r²SCAN puts the filled 5f levels of plutonium too high and the empty ones too low, so the real gap may be much wider than r²SCAN's, as it was by 1.5 to 2 eV in our tests of three dioxides. Spin–orbit coupling, which is left out, splits the 5f bands of plutonium, and may change the band gap markedly.", "r²SCAN+rVV10 can choose the wrong magnetic order, or give one to a crystal that really has none."], "caution": "Some of these results are doubtful; see the notes after them.", "values": {"band_gap_eV": 1.61, "gap_type": "direct", "valence_top_at": "Γ", "conduction_bottom_at": "Γ", "least_direct_gap_eV": 1.61, "band_gap_with_spin_orbit_eV": null}, "structure": {"cell": {"a": 12.392}, "sites": [["Cs", "8c", 0.25, 0.25, 0.25], ["Ca", "4a", 0, 0, 0], ["Pu", "4b", 0.5, 0.5, 0.5], ["I", "24e", 0.2463, 0, 0]], "relaxed_in": "r²SCAN+rVV10", "starting_structure": "a calculated one from the Alexandria database"}, "ground_state": {"method": "r²SCAN+rVV10", "program": "dft", "energy_above_hull_meV_per_atom": 53, "band_gap_eV": 0.41, "magnetic_order": "ferromagnetic", "kind_of_order_is_decided_in_this_method": false}, "notes_on_the_results": {"notes": ["Both edges belong to the majority spin.", "HSE06's state is the lower of two that were found with the d or f orbitals filled differently, by 6 meV per atom.", "The remaining notes are on the crystal's structure and ground state.", "The ground state's moments on plutonium are the spins alone, without the orbital moments that spin–orbit coupling brings. The real moments on plutonium, and their order, may be quite different, or they may vanish."]}, "run_times": {"this_property": ["HSE06 single point with band energies, 2 runs (10 atoms, 16 k-points, bands at 2 k-points, spin-polarised): 2.5 to 5.5 min each on 16 vCPUs (Intel Xeon).", "PBEsol+U single point, 6 runs (10 atoms, 2×2×2 k-mesh, spin-polarised): 22 to 35 s each on 4 vCPUs (Intel Xeon), summing to 2.9 min.", "PBEsol+U search for the lowest filling of the orbitals (10 atoms, 2×2×2 k-mesh, spin-polarised, light settings): 5.4 min on 4 vCPUs (Intel Xeon).", "Together these used 2.7 vCPU-hours."]}}